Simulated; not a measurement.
{"material": "amorphous P₀.₉Sc₀.₁O₂.₄ on 4H-SiC", "family": "amorphous insulators on GaN and silicon carbide", "design": {"channel": "4H-SiC", "host": "P", "guest": "Sc", "share": 0.1, "nitrogen": 0}, "what": "one periodic stack of amorphous P₀.₉Sc₀.₁O₂.₄ and 4H-SiC(0001), with two interfaces", "formula": "Sc3C120H24O84P27Si120", "method": "Quenched from the melt with the learned potential PET-MAD, and partly relaxed in r²SCAN with the channel's inner planes held. The barriers use this stack's line-up, HSE06 edges for the channel, and dielectric-dependent PBE0 edges for the vibrating glass. The channel is two mirrored halves, whose backs are capped with hydrogen and face each other across a gap.", "check_against_measurements": {"summary": "Barriers for holes were compared with 18 photoemission values from three groups, mostly of simple oxides on GaN. A change of insulator within one group's values was 0.63 eV off, against 1.03 eV for predicting no change, but among the metal oxides alone it was hardly better than predicting no change. Barriers for electrons failed the same check (1.6 eV off, no better than no change), and oxynitrides, the interface's own dipole and the other properties are unchecked.", "properties": {"barrier for holes": {"bar": "missed, with an error in a change of 0.63 eV, where 0.5 was allowed and predicting no change gives 1.03", "least_change_taken_as_resolved": "0.65 eV"}}, "failed": {"barrier for electrons": "an error in a change of 1.63 eV, against a bar of 0.50 and 1.60 for predicting no change"}}, "known_limit": "Against 12 measured cases on GaN and SiC, ten of this method's conduction edges were within about 0.8 eV, as often high as low. MgO's was about 3 eV too low, and that of an oxide of Al and Ti 1.5 eV too high. So a change in the barrier for electrons between insulators was no better than predicting none.", "caveats": ["By our own rule, a cell is partly crystallised if its cations' strongest Bragg peak is over half a perfect crystal's. Glassy ones have 0.15 to 0.4 of it, and some lie between.", "The hybrid's gaps of these glasses can miss those of real films by about 2 eV either way. Silica's is 9.9 eV against a measured 8.9 (Afanas'ev and Stesmans, 2000), and MgO's barriers on GaN are 2.3 eV for holes and 0.1 for electrons, against a measured 1.2 and 2.8 (Supardan and colleagues, 2019)."], "quench_ps": 13.8, "partly_crystallised": false, "strongest_bragg_peak_of_the_cations": 0.23, "barriers_ev": {"electrons": 3.401, "holes": 2.578}, "r2scan_gap_at_one_k_point_ev": 1.258, "largest_force_left_ev_angstrom": 0.069, "structure_from_learned_potential": {"lattice_angstrom": [[9.228, 5.328, 0.0], [-9.228, 5.328, 0.0], [0.0, 0.0, 47.925]], "sites_fractional": [["Si", 0.9979, 0.4997, 0.5722], ["Si", 0.1693, 0.8352, 0.573], ["Si", 0.0005, 0.0024, 0.5729], ["Si", 0.1645, 0.3297, 0.5715], ["Si", 0.3314, 0.6605, 0.5756], ["Si", 0.3334, 0.1728, 0.5698], ["Si", 0.4964, 0.499, 0.5692], ["Si", 0.6695, 0.8375, 0.5718], ["Si", 0.4931, 0.9982, 0.5733], ["Si", 0.6587, 0.3349, 0.5705], ["Si", 0.834, 0.674, 0.5719], ["Si", 0.8329, 0.1726, 0.5722], ["C", 0.1655, 0.6665, 0.5602], ["C", 0.3318, 0.0024, 0.559], ["C", 0.1661, 0.1675, 0.5579], ["C", 0.3294, 0.4969, 0.5585], ["C", 0.4989, 0.8338, 0.5606], ["C", 0.4984, 0.3351, 0.5558], ["C", 0.6659, 0.6692, 0.5586], ["C", 0.8323, 0.0052, 0.559], ["C", 0.6623, 0.1669, 0.56], ["C", 0.8308, 0.5024, 0.5599], ["C", 0.0023, 0.8342, 0.5591], ["C", 0.0, 0.3351, 0.5588], ["Si", 0.1665, 0.6665, 0.5203], ["Si", 0.3327, 1.0, 0.5194], ["Si", 0.1664, 0.1668, 0.519], ["Si", 0.332, 0.4994, 0.5193], ["Si", 0.4996, 0.8333, 0.5203], ["Si", 0.4996, 0.3334, 0.5178], ["Si", 0.6668, 0.6675, 0.5191], ["Si", 0.8331, 0.0013, 0.5197], ["Si", 0.6654, 0.1658, 0.5197], ["Si", 0.8332, 0.5011, 0.5196], ["Si", 0.0009, 0.8334, 0.5197], ["Si", 0.0005, 0.3336, 0.5193], ["C", 0.1667, 0.5, 0.5063], ["C", 0.3333, 0.8333, 0.5063], ["C", 0.1667, 1.0, 0.5063], ["C", 0.3333, 0.3333, 0.5063], ["C", 0.5, 0.6667, 0.5063], ["C", 0.5, 0.1667, 0.5063], ["C", 0.6667, 0.5, 0.5063], ["C", 0.8333, 0.8333, 0.5063], ["C", 0.6667, 1.0, 0.5063], ["C", 0.8333, 0.3333, 0.5063], ["C", 0.0, 0.6667, 0.5063], ["C", 0.0, 0.1667, 0.5063], ["Si", 0.1667, 0.5, 0.4667], ["Si", 0.3333, 0.8333, 0.4667], ["Si", 0.1667, 1.0, 0.4667], ["Si", 0.3333, 0.3333, 0.4667], ["Si", 0.5, 0.6667, 0.4667], ["Si", 0.5, 0.1667, 0.4667], ["Si", 0.6667, 0.5, 0.4667], ["Si", 0.8333, 0.8333, 0.4667], ["Si", 0.6667, 1.0, 0.4667], ["Si", 0.8333, 0.3333, 0.4667], ["Si", 0.0, 0.6667, 0.4667], ["Si", 0.0, 0.1667, 0.4667], ["C", 0.1667, 0.6667, 0.4536], ["C", 0.3333, 0.0, 0.4536], ["C", 0.1667, 0.1667, 0.4536], ["C", 0.3333, 0.5, 0.4536], ["C", 0.5, 0.8333, 0.4536], ["C", 0.5, 0.3333, 0.4536], ["C", 0.6667, 0.6667, 0.4536], ["C", 0.8333, 0.0, 0.4536], ["C", 0.6667, 0.1667, 0.4536], ["C", 0.8333, 0.5, 0.4536], ["C", 0.0, 0.8333, 0.4536], ["C", 0.0, 0.3333, 0.4536], ["Si", 0.1667, 0.6667, 0.4142], ["Si", 0.3333, 0.0, 0.4142], ["Si", 0.1667, 0.1667, 0.4142], ["Si", 0.3333, 0.5, 0.4142], ["Si", 0.5, 0.8333, 0.4142], ["Si", 0.5, 0.3333, 0.4142], ["Si", 0.6667, 0.6667, 0.4142], ["Si", 0.8333, 0.0, 0.4142], ["Si", 0.6667, 0.1667, 0.4142], ["Si", 0.8333, 0.5, 0.4142], ["Si", 0.0, 0.8333, 0.4142], ["Si", 0.0, 0.3333, 0.4142], ["C", 1.0, 0.5, 0.4012], ["C", 0.1667, 0.8333, 0.4012], ["C", 0.0, 0.0, 0.4012], ["C", 0.1667, 0.3333, 0.4012], ["C", 0.3333, 0.6667, 0.4012], ["C", 0.3333, 0.1667, 0.4012], ["C", 0.5, 0.5, 0.4012], ["C", 0.6667, 0.8333, 0.4012], ["C", 0.5, 1.0, 0.4012], ["C", 0.6667, 0.3333, 0.4012], ["C", 0.8333, 0.6667, 0.4012], ["C", 0.8333, 0.1667, 0.4012], ["Si", 1.0, 0.5, 0.3617], ["Si", 0.1667, 0.8333, 0.3617], ["Si", 0.0, 0.0, 0.3617], ["Si", 0.1667, 0.3333, 0.3617], ["Si", 0.3333, 0.6667, 0.3617], ["Si", 0.3333, 0.1667, 0.3617], ["Si", 0.5, 0.5, 0.3617], ["Si", 0.6667, 0.8333, 0.3617], ["Si", 0.5, 1.0, 0.3617], ["Si", 0.6667, 0.3333, 0.3617], ["Si", 0.8333, 0.6667, 0.3617], ["Si", 0.8333, 0.1667, 0.3617], ["C", 0.1667, 0.6667, 0.3485], ["C", 0.3333, 0.0, 0.3485], ["C", 0.1667, 0.1667, 0.3485], ["C", 0.3333, 0.5, 0.3485], ["C", 0.5, 0.8333, 0.3485], ["C", 0.5, 0.3333, 0.3485], ["C", 0.6667, 0.6667, 0.3485], ["C", 0.8333, 0.0, 0.3485], ["C", 0.6667, 0.1667, 0.3485], ["C", 0.8333, 0.5, 0.3485], ["C", 0.0, 0.8333, 0.3485], ["C", 0.0, 0.3333, 0.3485], ["H", 0.1667, 0.6667, 0.3262], ["H", 0.3333, 0.0, 0.3262], ["H", 0.1667, 0.1667, 0.3262], ["H", 0.3333, 0.5, 0.3262], ["H", 0.5, 0.8333, 0.3262], ["H", 0.5, 0.3333, 0.3262], ["H", 0.6667, 0.6667, 0.3262], ["H", 0.8333, 0.0, 0.3262], ["H", 0.6667, 0.1667, 0.3262], ["H", 0.8333, 0.5, 0.3262], ["H", 0.0, 0.8333, 0.3262], ["H", 0.0, 0.3333, 0.3262], ["Si", 0.0005, 0.5003, 0.9983], ["Si", 0.1617, 0.8329, 0.0004], ["Si", 0.9995, 0.9965, 0.0012], ["Si", 0.1714, 0.3378, 0.0002], ["Si", 0.3323, 0.663, 0.0013], ["Si", 0.3366, 0.1692, 0.9993], ["Si", 0.496, 0.5032, 0.0014], ["Si", 0.6666, 0.8359, 0.0006], ["Si", 0.5024, 0.9969, 0.0011], ["Si", 0.6597, 0.3277, 0.9991], ["Si", 0.8364, 0.6708, 0.0003], ["Si", 0.8297, 0.1624, 0.0001], ["C", 0.1659, 0.6674, 0.0125], ["C", 0.3341, 0.0001, 0.0117], ["C", 0.168, 0.1669, 0.0118], ["C", 0.3318, 0.4999, 0.0156], ["C", 0.4987, 0.8306, 0.014], ["C", 0.4993, 0.3355, 0.0129], ["C", 0.6674, 0.6684, 0.0123], ["C", 0.8343, 0.9999, 0.0137], ["C", 0.666, 0.1668, 0.0135], ["C", 0.8299, 0.4974, 0.0109], ["C", 0.9995, 0.8328, 0.0152], ["C", 0.9989, 0.3315, 0.0114], ["Si", 0.1663, 0.6667, 0.0523], ["Si", 0.3334, 0.0, 0.0522], ["Si", 0.1672, 0.167, 0.0522], ["Si", 0.3329, 0.4999, 0.0537], ["Si", 0.4997, 0.8327, 0.0531], ["Si", 0.4999, 0.3336, 0.0525], ["Si", 0.667, 0.6673, 0.0525], ["Si", 0.8335, 1.0, 0.0529], ["Si", 0.6668, 0.1671, 0.0527], ["Si", 0.8326, 0.4993, 0.0517], ["Si", 0.9998, 0.833, 0.0535], ["Si", 0.9998, 0.3332, 0.0519], ["C", 0.1667, 0.5, 0.0656], ["C", 0.3333, 0.8333, 0.0656], ["C", 0.1667, 1.0, 0.0656], ["C", 0.3333, 0.3333, 0.0656], ["C", 0.5, 0.6667, 0.0656], ["C", 0.5, 0.1667, 0.0656], ["C", 0.6667, 0.5, 0.0656], ["C", 0.8333, 0.8333, 0.0656], ["C", 0.6667, 1.0, 0.0656], ["C", 0.8333, 0.3333, 0.0656], ["C", 0.0, 0.6667, 0.0656], ["C", 0.0, 0.1667, 0.0656], ["Si", 0.1667, 0.5, 0.1051], ["Si", 0.3333, 0.8333, 0.1051], ["Si", 0.1667, 1.0, 0.1051], ["Si", 0.3333, 0.3333, 0.1051], ["Si", 0.5, 0.6667, 0.1051], ["Si", 0.5, 0.1667, 0.1051], ["Si", 0.6667, 0.5, 0.1051], ["Si", 0.8333, 0.8333, 0.1051], ["Si", 0.6667, 1.0, 0.1051], ["Si", 0.8333, 0.3333, 0.1051], ["Si", 0.0, 0.6667, 0.1051], ["Si", 0.0, 0.1667, 0.1051], ["C", 0.1667, 0.6667, 0.1182], ["C", 0.3333, 0.0, 0.1182], ["C", 0.1667, 0.1667, 0.1182], ["C", 0.3333, 0.5, 0.1182], ["C", 0.5, 0.8333, 0.1182], ["C", 0.5, 0.3333, 0.1182], ["C", 0.6667, 0.6667, 0.1182], ["C", 0.8333, 0.0, 0.1182], ["C", 0.6667, 0.1667, 0.1182], ["C", 0.8333, 0.5, 0.1182], ["C", 0.0, 0.8333, 0.1182], ["C", 0.0, 0.3333, 0.1182], ["Si", 0.1667, 0.6667, 0.1576], ["Si", 0.3333, 0.0, 0.1576], ["Si", 0.1667, 0.1667, 0.1576], ["Si", 0.3333, 0.5, 0.1576], ["Si", 0.5, 0.8333, 0.1576], ["Si", 0.5, 0.3333, 0.1576], ["Si", 0.6667, 0.6667, 0.1576], ["Si", 0.8333, 0.0, 0.1576], ["Si", 0.6667, 0.1667, 0.1576], ["Si", 0.8333, 0.5, 0.1576], ["Si", 0.0, 0.8333, 0.1576], ["Si", 0.0, 0.3333, 0.1576], ["C", 1.0, 0.5, 0.1706], ["C", 0.1667, 0.8333, 0.1706], ["C", 0.0, 0.0, 0.1706], ["C", 0.1667, 0.3333, 0.1706], ["C", 0.3333, 0.6667, 0.1706], ["C", 0.3333, 0.1667, 0.1706], ["C", 0.5, 0.5, 0.1706], ["C", 0.6667, 0.8333, 0.1706], ["C", 0.5, 1.0, 0.1706], ["C", 0.6667, 0.3333, 0.1706], ["C", 0.8333, 0.6667, 0.1706], ["C", 0.8333, 0.1667, 0.1706], ["Si", 1.0, 0.5, 0.2101], ["Si", 0.1667, 0.8333, 0.2101], ["Si", 0.0, 0.0, 0.2101], ["Si", 0.1667, 0.3333, 0.2101], ["Si", 0.3333, 0.6667, 0.2101], ["Si", 0.3333, 0.1667, 0.2101], ["Si", 0.5, 0.5, 0.2101], ["Si", 0.6667, 0.8333, 0.2101], ["Si", 0.5, 1.0, 0.2101], ["Si", 0.6667, 0.3333, 0.2101], ["Si", 0.8333, 0.6667, 0.2101], ["Si", 0.8333, 0.1667, 0.2101], ["C", 0.1667, 0.6667, 0.2233], ["C", 0.3333, 0.0, 0.2233], ["C", 0.1667, 0.1667, 0.2233], ["C", 0.3333, 0.5, 0.2233], ["C", 0.5, 0.8333, 0.2233], ["C", 0.5, 0.3333, 0.2233], ["C", 0.6667, 0.6667, 0.2233], ["C", 0.8333, 0.0, 0.2233], ["C", 0.6667, 0.1667, 0.2233], ["C", 0.8333, 0.5, 0.2233], ["C", 0.0, 0.8333, 0.2233], ["C", 0.0, 0.3333, 0.2233], ["H", 0.1667, 0.6667, 0.2456], ["H", 0.3333, 0.0, 0.2456], ["H", 0.1667, 0.1667, 0.2456], ["H", 0.3333, 0.5, 0.2456], ["H", 0.5, 0.8333, 0.2456], ["H", 0.5, 0.3333, 0.2456], ["H", 0.6667, 0.6667, 0.2456], ["H", 0.8333, 0.0, 0.2456], ["H", 0.6667, 0.1667, 0.2456], ["H", 0.8333, 0.5, 0.2456], ["H", 0.0, 0.8333, 0.2456], ["H", 0.0, 0.3333, 0.2456], ["O", 0.7809, 0.054, 0.6551], ["O", 0.0652, 0.4838, 0.6949], ["O", 0.4947, 0.4751, 0.6032], ["O", 0.974, 0.4771, 0.6065], ["O", 0.888, 0.6883, 0.6964], ["O", 0.8647, 0.5059, 0.9246], ["O", 0.2641, 0.8924, 0.9055], ["P", 0.9863, 0.4842, 0.9314], ["O", 0.0175, 0.3452, 0.6439], ["P", 0.4941, 0.3412, 0.6175], ["O", 0.7866, 0.3457, 0.6458], ["O", 0.8614, 0.7042, 0.9665], ["P", 0.6627, 0.9941, 0.9521], ["O", 0.8363, 0.205, 0.6064], ["O", 0.3356, 0.6406, 0.9674], ["O", 0.1343, 0.9891, 0.7549], ["O", 0.0555, 0.1387, 0.6522], ["P", 0.9974, 0.8387, 0.9521], ["O", 0.2332, 0.33, 0.7621], ["P", 0.2293, 0.578, 0.7056], ["O", 0.957, 0.2705, 0.7298], ["O", 0.4986, 0.0591, 0.8194], ["O", 0.082, 0.0646, 0.8569], ["P", 0.3384, 0.507, 0.9523], ["O", 0.6532, 0.9923, 0.9222], ["P", 0.1288, 0.292, 0.787], ["O", 0.1346, 0.8387, 0.9666], ["O", 0.7195, 0.5332, 0.7361], ["O", 0.6942, 0.8367, 0.6065], ["O", 0.506, 0.371, 0.9258], ["P", 0.894, 0.0188, 0.6597], ["O", 0.2268, 0.3198, 0.8144], ["O", 0.9114, 0.9907, 0.6925], ["O", 0.3196, 0.044, 0.645], ["O", 0.9109, 0.4816, 0.7374], ["O", 0.694, 0.306, 0.7078], ["O", 0.2913, 0.1341, 0.8918], ["O", 0.3401, 0.8234, 0.6478], ["O", 0.9314, 0.019, 0.7427], ["O", 0.4938, 0.9828, 0.6894], ["O", 0.3884, 0.793, 0.8078], ["P", 0.424, 0.8377, 0.6758], ["O", 0.2061, 0.3669, 0.9666], ["O", 0.6248, 0.2943, 0.9646], ["O", 0.2616, 0.8855, 0.8433], ["O", 0.7978, 0.1313, 0.9663], ["O", 0.8319, 0.6962, 0.6067], ["P", 0.2602, 0.4243, 0.8405], ["O", 0.2639, 0.3849, 0.6528], ["O", 0.7059, 0.9907, 0.7213], ["O", 0.342, 0.5117, 0.9224], ["O", 0.3577, 0.2079, 0.604], ["O", 0.7466, 0.7785, 0.7248], ["P", 0.2035, 0.7157, 0.8957], ["P", 0.4009, 0.3545, 0.7598], ["O", 0.1485, 0.3005, 0.6061], ["P", 0.2329, 0.1634, 0.8623], ["P", 0.7475, 0.6388, 0.7094], ["O", 0.2852, 0.7377, 0.6973], ["P", 0.3293, 0.9378, 0.6277], ["O", 0.2907, 0.3298, 0.8635], ["O", 0.9996, 0.975, 0.9672], ["O", 0.0384, 0.3576, 0.7882], ["O", 0.343, 0.7305, 0.8841], ["O", 0.0964, 0.6642, 0.8724], ["O", 0.1966, 0.8439, 0.6076], ["P", 0.3708, 0.0487, 0.8991], ["O", 0.3908, 0.571, 0.8378], ["O", 0.3577, 0.1815, 0.9647], ["O", 0.4757, 0.5123, 0.9678], ["O", 0.374, 0.0408, 0.7355], ["O", 0.8723, 0.8725, 0.6475], ["O", 0.4683, 0.9937, 0.6079], ["O", 0.002, 0.8475, 0.9222], ["O", 0.9978, 0.0018, 0.6051], ["O", 0.4654, 0.1183, 0.9251], ["O", 0.1697, 0.5475, 0.7373], ["P", 0.4941, 0.2596, 0.9444], ["O", 0.1348, 0.4452, 0.8477], ["O", 0.3284, 0.5234, 0.7], ["O", 0.6664, 0.8604, 0.9665], ["O", 0.627, 0.3358, 0.6045], ["O", 0.3573, 0.1925, 0.7766], ["P", 0.2989, 0.0491, 0.7608], ["O", 0.6471, 0.6503, 0.6424], ["P", 0.3879, 0.0324, 0.8426], ["Sc", 0.2622, 0.6737, 0.8443], ["O", 0.6653, 0.2853, 0.7576], ["O", 0.6044, 0.5636, 0.6951], ["O", 0.1469, 0.6441, 0.924], ["O", 0.3481, 0.1556, 0.8409], ["O", 0.0141, 0.5116, 0.9654], ["P", 0.0087, 0.4237, 0.7264], ["O", 0.4185, 0.3272, 0.7306], ["O", 0.045, 0.117, 0.7882], ["O", 0.4688, 0.0681, 0.8729], ["O", 0.4957, 0.3588, 0.6479], ["O", 0.4941, 0.4674, 0.7793], ["P", 0.8139, 0.9432, 0.7194], ["O", 0.2976, 0.9407, 0.7839], ["O", 0.3302, 0.6389, 0.6077], ["O", 0.0093, 0.3643, 0.9239], ["O", 0.5044, 0.7582, 0.672], ["P", 0.7605, 0.7647, 0.6251], ["Sc", 0.5872, 0.0999, 0.7264], ["P", 0.8877, 0.3411, 0.6264], ["O", 0.5256, 0.9905, 0.9673], ["P", 0.4397, 0.9329, 0.7931], ["O", 0.5487, 0.9882, 0.7707], ["Sc", 0.4685, 0.5398, 0.6656], ["P", 0.9928, 0.9794, 0.7692], ["O", 0.9005, 0.8442, 0.7832], ["P", 0.1284, 0.2949, 0.6378], ["P", 0.734, 0.3936, 0.7346]]}, "structure_after_r2scan": {"lattice_angstrom": [[9.228, 5.328, 0.0], [-9.228, 5.328, 0.0], [0.0, 0.0, 47.925]], "sites_fractional": [["Si", 0.9989, 0.4984, 0.5721], ["Si", 0.1708, 0.8341, 0.5731], ["Si", 0.0018, 0.0021, 0.5728], ["Si", 0.1659, 0.3293, 0.5713], ["Si", 0.3324, 0.6602, 0.575], ["Si", 0.334, 0.1711, 0.5696], ["Si", 0.4971, 0.4978, 0.5692], ["Si", 0.6701, 0.8357, 0.5719], ["Si", 0.4948, 0.9968, 0.573], ["Si", 0.66, 0.3338, 0.5702], ["Si", 0.8355, 0.6727, 0.5715], ["Si", 0.8338, 0.1712, 0.572], ["C", 0.1658, 0.6656, 0.5601], ["C", 0.3329, 0.0013, 0.559], ["C", 0.167, 0.1668, 0.5578], ["C", 0.3306, 0.4964, 0.5584], ["C", 0.5004, 0.8331, 0.5605], ["C", 0.4992, 0.3341, 0.5558], ["C", 0.6665, 0.6678, 0.5586], ["C", 0.8329, 0.0037, 0.5591], ["C", 0.6634, 0.166, 0.56], ["C", 0.8319, 0.5014, 0.5598], ["C", 0.0037, 0.8339, 0.5592], ["C", 0.001, 0.334, 0.5587], ["Si", 0.1663, 0.6663, 0.5203], ["Si", 0.3328, 0.9998, 0.5194], ["Si", 0.1667, 0.1667, 0.5191], ["Si", 0.3322, 0.4991, 0.5194], ["Si", 0.5002, 0.8333, 0.5203], ["Si", 0.4995, 0.3332, 0.5179], ["Si", 0.6666, 0.6671, 0.5192], ["Si", 0.833, 0.0011, 0.5197], ["Si", 0.6655, 0.1655, 0.5197], ["Si", 0.8334, 0.5009, 0.5196], ["Si", 0.0013, 0.8333, 0.5198], ["Si", 0.0007, 0.3334, 0.5193], ["C", 0.1667, 0.5, 0.5063], ["C", 0.3333, 0.8333, 0.5063], ["C", 0.1667, 1.0, 0.5063], ["C", 0.3333, 0.3333, 0.5063], ["C", 0.5, 0.6667, 0.5063], ["C", 0.5, 0.1667, 0.5063], ["C", 0.6667, 0.5, 0.5063], ["C", 0.8333, 0.8333, 0.5063], ["C", 0.6667, 1.0, 0.5063], ["C", 0.8333, 0.3333, 0.5063], ["C", 0.0, 0.6667, 0.5063], ["C", 0.0, 0.1667, 0.5063], ["Si", 0.1667, 0.5, 0.4667], ["Si", 0.3333, 0.8333, 0.4667], ["Si", 0.1667, 1.0, 0.4667], ["Si", 0.3333, 0.3333, 0.4667], ["Si", 0.5, 0.6667, 0.4667], ["Si", 0.5, 0.1667, 0.4667], ["Si", 0.6667, 0.5, 0.4667], ["Si", 0.8333, 0.8333, 0.4667], ["Si", 0.6667, 1.0, 0.4667], ["Si", 0.8333, 0.3333, 0.4667], ["Si", 0.0, 0.6667, 0.4667], ["Si", 0.0, 0.1667, 0.4667], ["C", 0.1667, 0.6667, 0.4536], ["C", 0.3333, 0.0, 0.4536], ["C", 0.1667, 0.1667, 0.4536], ["C", 0.3333, 0.5, 0.4536], ["C", 0.5, 0.8333, 0.4536], ["C", 0.5, 0.3333, 0.4536], ["C", 0.6667, 0.6667, 0.4536], ["C", 0.8333, 0.0, 0.4536], ["C", 0.6667, 0.1667, 0.4536], ["C", 0.8333, 0.5, 0.4536], ["C", 0.0, 0.8333, 0.4536], ["C", 0.0, 0.3333, 0.4536], ["Si", 0.1667, 0.6667, 0.4142], ["Si", 0.3333, 0.0, 0.4142], ["Si", 0.1667, 0.1667, 0.4142], ["Si", 0.3333, 0.5, 0.4142], ["Si", 0.5, 0.8333, 0.4142], ["Si", 0.5, 0.3333, 0.4142], ["Si", 0.6667, 0.6667, 0.4142], ["Si", 0.8333, 0.0, 0.4142], ["Si", 0.6667, 0.1667, 0.4142], ["Si", 0.8333, 0.5, 0.4142], ["Si", 0.0, 0.8333, 0.4142], ["Si", 0.0, 0.3333, 0.4142], ["C", 1.0, 0.5, 0.4012], ["C", 0.1667, 0.8333, 0.4012], ["C", 0.0, 0.0, 0.4012], ["C", 0.1667, 0.3333, 0.4012], ["C", 0.3333, 0.6667, 0.4012], ["C", 0.3333, 0.1667, 0.4012], ["C", 0.5, 0.5, 0.4012], ["C", 0.6667, 0.8333, 0.4012], ["C", 0.5, 1.0, 0.4012], ["C", 0.6667, 0.3333, 0.4012], ["C", 0.8333, 0.6667, 0.4012], ["C", 0.8333, 0.1667, 0.4012], ["Si", 1.0, 0.5, 0.3617], ["Si", 0.1667, 0.8333, 0.3617], ["Si", 0.0, 0.0, 0.3617], ["Si", 0.1667, 0.3333, 0.3617], ["Si", 0.3333, 0.6667, 0.3617], ["Si", 0.3333, 0.1667, 0.3617], ["Si", 0.5, 0.5, 0.3617], ["Si", 0.6667, 0.8333, 0.3617], ["Si", 0.5, 1.0, 0.3617], ["Si", 0.6667, 0.3333, 0.3617], ["Si", 0.8333, 0.6667, 0.3617], ["Si", 0.8333, 0.1667, 0.3617], ["C", 0.1667, 0.6667, 0.3485], ["C", 0.3333, 0.0, 0.3485], ["C", 0.1667, 0.1667, 0.3485], ["C", 0.3333, 0.5, 0.3485], ["C", 0.5, 0.8333, 0.3485], ["C", 0.5, 0.3333, 0.3485], ["C", 0.6667, 0.6667, 0.3485], ["C", 0.8333, 0.0, 0.3485], ["C", 0.6667, 0.1667, 0.3485], ["C", 0.8333, 0.5, 0.3485], ["C", 0.0, 0.8333, 0.3485], ["C", 0.0, 0.3333, 0.3485], ["H", 0.1667, 0.6667, 0.3262], ["H", 0.3333, 0.0, 0.3262], ["H", 0.1667, 0.1667, 0.3262], ["H", 0.3333, 0.5, 0.3262], ["H", 0.5, 0.8333, 0.3262], ["H", 0.5, 0.3333, 0.3262], ["H", 0.6667, 0.6667, 0.3262], ["H", 0.8333, 0.0, 0.3262], ["H", 0.6667, 0.1667, 0.3262], ["H", 0.8333, 0.5, 0.3262], ["H", 0.0, 0.8333, 0.3262], ["H", 0.0, 0.3333, 0.3262], ["Si", 0.0007, 0.4996, 0.9979], ["Si", 0.1625, 0.8329, 0.0003], ["Si", 0.9998, 0.9966, 0.0009], ["Si", 0.1715, 0.3372, 0.0001], ["Si", 0.333, 0.6629, 0.0011], ["Si", 0.3373, 0.1691, 0.9992], ["Si", 0.4967, 0.5025, 0.0013], ["Si", 0.667, 0.8353, 0.0006], ["Si", 0.5029, 0.9968, 0.0009], ["Si", 0.6611, 0.3286, 0.9993], ["Si", 0.837, 0.6707, 0.9999], ["Si", 0.8303, 0.1624, 0.0], ["C", 0.1663, 0.667, 0.0122], ["C", 0.3347, 0.9999, 0.0116], ["C", 0.1684, 0.1667, 0.0116], ["C", 0.3323, 0.4996, 0.0155], ["C", 0.499, 0.8304, 0.0139], ["C", 0.4999, 0.3353, 0.013], ["C", 0.668, 0.6679, 0.0122], ["C", 0.8349, 0.9998, 0.0136], ["C", 0.6665, 0.1669, 0.0134], ["C", 0.8311, 0.498, 0.0109], ["C", 1.0, 0.8328, 0.015], ["C", 0.9994, 0.3314, 0.0114], ["Si", 0.1664, 0.6666, 0.0521], ["Si", 0.3335, 0.9998, 0.0521], ["Si", 0.1672, 0.1668, 0.0521], ["Si", 0.3329, 0.4998, 0.0535], ["Si", 0.4996, 0.8324, 0.0529], ["Si", 0.4999, 0.3336, 0.0525], ["Si", 0.6671, 0.6672, 0.0523], ["Si", 0.8337, 0.9999, 0.0527], ["Si", 0.6669, 0.1671, 0.0526], ["Si", 0.8327, 0.4993, 0.0517], ["Si", 0.9998, 0.8329, 0.0533], ["Si", 0.9997, 0.3328, 0.0518], ["C", 0.1667, 0.5, 0.0656], ["C", 0.3333, 0.8333, 0.0656], ["C", 0.1667, 1.0, 0.0656], ["C", 0.3333, 0.3333, 0.0656], ["C", 0.5, 0.6667, 0.0656], ["C", 0.5, 0.1667, 0.0656], ["C", 0.6667, 0.5, 0.0656], ["C", 0.8333, 0.8333, 0.0656], ["C", 0.6667, 1.0, 0.0656], ["C", 0.8333, 0.3333, 0.0656], ["C", 0.0, 0.6667, 0.0656], ["C", 0.0, 0.1667, 0.0656], ["Si", 0.1667, 0.5, 0.1051], ["Si", 0.3333, 0.8333, 0.1051], ["Si", 0.1667, 1.0, 0.1051], ["Si", 0.3333, 0.3333, 0.1051], ["Si", 0.5, 0.6667, 0.1051], ["Si", 0.5, 0.1667, 0.1051], ["Si", 0.6667, 0.5, 0.1051], ["Si", 0.8333, 0.8333, 0.1051], ["Si", 0.6667, 1.0, 0.1051], ["Si", 0.8333, 0.3333, 0.1051], ["Si", 0.0, 0.6667, 0.1051], ["Si", 0.0, 0.1667, 0.1051], ["C", 0.1667, 0.6667, 0.1182], ["C", 0.3333, 0.0, 0.1182], ["C", 0.1667, 0.1667, 0.1182], ["C", 0.3333, 0.5, 0.1182], ["C", 0.5, 0.8333, 0.1182], ["C", 0.5, 0.3333, 0.1182], ["C", 0.6667, 0.6667, 0.1182], ["C", 0.8333, 0.0, 0.1182], ["C", 0.6667, 0.1667, 0.1182], ["C", 0.8333, 0.5, 0.1182], ["C", 0.0, 0.8333, 0.1182], ["C", 0.0, 0.3333, 0.1182], ["Si", 0.1667, 0.6667, 0.1576], ["Si", 0.3333, 0.0, 0.1576], ["Si", 0.1667, 0.1667, 0.1576], ["Si", 0.3333, 0.5, 0.1576], ["Si", 0.5, 0.8333, 0.1576], ["Si", 0.5, 0.3333, 0.1576], ["Si", 0.6667, 0.6667, 0.1576], ["Si", 0.8333, 0.0, 0.1576], ["Si", 0.6667, 0.1667, 0.1576], ["Si", 0.8333, 0.5, 0.1576], ["Si", 0.0, 0.8333, 0.1576], ["Si", 0.0, 0.3333, 0.1576], ["C", 1.0, 0.5, 0.1706], ["C", 0.1667, 0.8333, 0.1706], ["C", 0.0, 0.0, 0.1706], ["C", 0.1667, 0.3333, 0.1706], ["C", 0.3333, 0.6667, 0.1706], ["C", 0.3333, 0.1667, 0.1706], ["C", 0.5, 0.5, 0.1706], ["C", 0.6667, 0.8333, 0.1706], ["C", 0.5, 1.0, 0.1706], ["C", 0.6667, 0.3333, 0.1706], ["C", 0.8333, 0.6667, 0.1706], ["C", 0.8333, 0.1667, 0.1706], ["Si", 1.0, 0.5, 0.2101], ["Si", 0.1667, 0.8333, 0.2101], ["Si", 0.0, 0.0, 0.2101], ["Si", 0.1667, 0.3333, 0.2101], ["Si", 0.3333, 0.6667, 0.2101], ["Si", 0.3333, 0.1667, 0.2101], ["Si", 0.5, 0.5, 0.2101], ["Si", 0.6667, 0.8333, 0.2101], ["Si", 0.5, 1.0, 0.2101], ["Si", 0.6667, 0.3333, 0.2101], ["Si", 0.8333, 0.6667, 0.2101], ["Si", 0.8333, 0.1667, 0.2101], ["C", 0.1667, 0.6667, 0.2233], ["C", 0.3333, 0.0, 0.2233], ["C", 0.1667, 0.1667, 0.2233], ["C", 0.3333, 0.5, 0.2233], ["C", 0.5, 0.8333, 0.2233], ["C", 0.5, 0.3333, 0.2233], ["C", 0.6667, 0.6667, 0.2233], ["C", 0.8333, 0.0, 0.2233], ["C", 0.6667, 0.1667, 0.2233], ["C", 0.8333, 0.5, 0.2233], ["C", 0.0, 0.8333, 0.2233], ["C", 0.0, 0.3333, 0.2233], ["H", 0.1667, 0.6667, 0.2456], ["H", 0.3333, 0.0, 0.2456], ["H", 0.1667, 0.1667, 0.2456], ["H", 0.3333, 0.5, 0.2456], ["H", 0.5, 0.8333, 0.2456], ["H", 0.5, 0.3333, 0.2456], ["H", 0.6667, 0.6667, 0.2456], ["H", 0.8333, 0.0, 0.2456], ["H", 0.6667, 0.1667, 0.2456], ["H", 0.8333, 0.5, 0.2456], ["H", 0.0, 0.8333, 0.2456], ["H", 0.0, 0.3333, 0.2456], ["O", 0.793, 0.0517, 0.6571], ["O", 0.082, 0.4644, 0.6959], ["O", 0.4952, 0.4715, 0.6033], ["O", 0.9751, 0.4737, 0.6064], ["O", 0.9097, 0.6726, 0.6965], ["O", 0.8677, 0.5047, 0.9234], ["O", 0.2793, 0.8885, 0.906], ["P", 0.987, 0.4809, 0.9308], ["O", 0.0193, 0.3408, 0.6437], ["P", 0.4955, 0.3376, 0.6172], ["O", 0.7897, 0.3436, 0.6458], ["O", 0.8628, 0.7043, 0.966], ["P", 0.6645, 0.9934, 0.9522], ["O", 0.8372, 0.2026, 0.6064], ["O", 0.3372, 0.6396, 0.9672], ["O", 0.1638, 0.9864, 0.755], ["O", 0.0668, 0.1397, 0.6521], ["P", 0.9992, 0.8393, 0.9519], ["O", 0.2392, 0.3087, 0.7619], ["P", 0.2449, 0.5651, 0.7065], ["O", 0.9668, 0.2541, 0.7308], ["O", 0.5256, 0.0572, 0.8209], ["O", 0.0996, 0.0513, 0.8541], ["P", 0.3394, 0.5055, 0.9523], ["O", 0.6566, 0.9911, 0.9221], ["P", 0.1383, 0.271, 0.7874], ["O", 0.1358, 0.8389, 0.9664], ["O", 0.7362, 0.5204, 0.7359], ["O", 0.6966, 0.833, 0.6067], ["O", 0.5083, 0.3683, 0.925], ["P", 0.907, 0.0166, 0.6603], ["O", 0.2417, 0.3119, 0.8143], ["O", 0.9318, 0.9842, 0.6924], ["O", 0.3257, 0.0395, 0.6455], ["O", 0.9287, 0.47, 0.7381], ["O", 0.7138, 0.2933, 0.7086], ["O", 0.3009, 0.1256, 0.8914], ["O", 0.3483, 0.8201, 0.6483], ["O", 0.9566, 0.0071, 0.743], ["O", 0.5058, 0.9675, 0.6906], ["O", 0.4098, 0.7889, 0.8088], ["P", 0.4314, 0.8256, 0.6758], ["O", 0.2066, 0.3658, 0.9664], ["O", 0.6281, 0.2986, 0.9647], ["O", 0.2876, 0.8843, 0.8442], ["O", 0.7993, 0.1309, 0.9661], ["O", 0.8355, 0.6948, 0.6063], ["P", 0.2721, 0.4159, 0.8403], ["O", 0.2697, 0.3927, 0.6524], ["O", 0.7273, 0.9772, 0.7221], ["O", 0.3431, 0.5096, 0.9224], ["O", 0.3593, 0.2043, 0.6039], ["O", 0.7723, 0.7684, 0.7245], ["P", 0.2135, 0.7107, 0.896], ["P", 0.4123, 0.3483, 0.7591], ["O", 0.1531, 0.3009, 0.606], ["P", 0.2468, 0.1536, 0.8615], ["P", 0.7697, 0.6273, 0.7092], ["O", 0.2927, 0.7215, 0.6971], ["P", 0.3349, 0.9334, 0.628], ["O", 0.2979, 0.3186, 0.8633], ["O", 0.9996, 0.9745, 0.9668], ["O", 0.0399, 0.3275, 0.7881], ["O", 0.3529, 0.721, 0.8854], ["O", 0.1114, 0.6633, 0.872], ["O", 0.2016, 0.8421, 0.6079], ["P", 0.384, 0.0453, 0.8999], ["O", 0.4049, 0.5613, 0.8381], ["O", 0.3603, 0.1827, 0.9645], ["O", 0.4763, 0.51, 0.9675], ["O", 0.4019, 0.0381, 0.7364], ["O", 0.88, 0.87, 0.647], ["O", 0.4717, 0.9902, 0.6077], ["O", 0.0063, 0.8491, 0.922], ["O", 0.0005, 0.003, 0.6049], ["O", 0.4742, 0.1188, 0.9259], ["O", 0.1851, 0.5334, 0.7382], ["P", 0.4975, 0.261, 0.9445], ["O", 0.1474, 0.4392, 0.8467], ["O", 0.3489, 0.5156, 0.7019], ["O", 0.6676, 0.8594, 0.9664], ["O", 0.6287, 0.3338, 0.6044], ["O", 0.3842, 0.1936, 0.7768], ["P", 0.328, 0.0486, 0.7616], ["O", 0.6534, 0.6463, 0.6423], ["P", 0.4128, 0.0317, 0.8438], ["Sc", 0.282, 0.6705, 0.845], ["O", 0.6825, 0.2767, 0.7586], ["O", 0.6283, 0.5569, 0.6945], ["O", 0.1497, 0.6415, 0.9241], ["O", 0.3704, 0.1528, 0.8412], ["O", 0.0106, 0.5054, 0.9649], ["P", 0.0241, 0.4083, 0.7275], ["O", 0.4298, 0.319, 0.73], ["O", 0.0639, 0.0966, 0.7895], ["O", 0.4885, 0.0677, 0.8744], ["O", 0.4966, 0.3522, 0.6477], ["O", 0.5005, 0.4703, 0.7773], ["P", 0.8376, 0.9328, 0.7198], ["O", 0.3266, 0.943, 0.7852], ["O", 0.3315, 0.6417, 0.6071], ["O", 0.0113, 0.3625, 0.923], ["O", 0.5087, 0.7443, 0.6707], ["P", 0.7647, 0.7621, 0.625], ["Sc", 0.6108, 0.0879, 0.7269], ["P", 0.8901, 0.3385, 0.6263], ["O", 0.5274, 0.9901, 0.967], ["P", 0.4665, 0.9314, 0.7947], ["O", 0.5743, 0.9831, 0.7721], ["Sc", 0.4811, 0.5285, 0.6668], ["P", 0.0178, 0.9643, 0.7692], ["O", 0.9295, 0.8236, 0.7815], ["P", 0.1344, 0.2964, 0.6377], ["P", 0.7519, 0.3819, 0.7353]]}, "definitions": "The barrier for holes is the channel's valence edge less the insulator's, and that for electrons is the insulator's conduction edge less the channel's. By our own rule, the glass's valence edge passes over one filled level for every 20 anions, which in oxides usually puts it 0.2 to 0.7 eV under the highest, and with nitrogen can put it further. Its conduction edge passes over up to as many empty levels that are spread over fewer than ten atoms.", "run_times": ["r²SCAN and HSE06 on the channel's crystal (8 atoms): 8 s on 16 vCPUs (Intel Xeon).", "melt, quench and vibrations of the glass with PET-MAD, 6 runs (109 atoms): 1,900 to 3,343 s each on 4 vCPUs (AMD EPYC).", "r²SCAN relaxation of the glass in the DFT code, 5 runs (109 atoms): 352 to 1,828 s each on 16 vCPUs (AMD EPYC, Intel Xeon).", "levels of the glass in the DFT code, once with HSE06 and twice with dielectric-dependent PBE0, 5 runs (109 atoms): 217 to 313 s each on 16 vCPUs (AMD EPYC).", "r²SCAN relaxation of the glass in the DFT code, with no result: 1,020 s on 16 vCPUs (AMD EPYC).", "melt and quench of the insulator on the channel with PET-MAD, 10 runs (282 atoms): 973 to 2,030 s each on 16 vCPUs (AMD EPYC, Intel Xeon).", "r²SCAN relaxation of the stack in the DFT code, 10 runs (378 atoms): 335 to 942 s each on 16 vCPUs (AMD EPYC, Intel Xeon)."]}